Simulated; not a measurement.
{"formula": "MgCrV3S8", "space_group": "R3m", "property": "orbital make-up of the electronic states", "method": {"name": "r²SCAN, with Löwdin's projections of the states", "program": "our DFT code", "known_error": "In our tests on 61 crystals, our DFT code and VASP agreed within 0.05 eV on a centre and 1 point on a share nine times in ten, but another choice of orbitals often changes a share by 10 to 60% of itself, and typically moves a centre by 0.1 eV, or by 0.3 for an early metal's d and 0.7 for a metal's p."}, "notes": ["Our DFT code projects the states on free atoms' orbitals, made orthogonal by Löwdin's method, and our own script averages over energy, so counts and shares are approximate.", "A shell's centre is the mean energy of the middle 80% of its filled states, over all its element's atoms, and its marks are the means around their 10% and 90% points. Its count includes its share of the bonds, so a formally empty shell has one too.", "Energies are from the Fermi level, and states are counted down to −17 eV. A shell may have gaps between its marks, so its centre is a mean and needn't be a level. Weight in a distant band can pull a mark far out, and the centre too.", "Densities of states are of both spins, and are converged to about 5%, except beside narrow peaks and in dips. Those at the Fermi level are averaged over about 0.1 eV, so beside a steep edge they take in its tail.", "The rest of the states lies in shells that aren't named, such as most elements' outer s, or in no orbital, as between the atoms. Most metals' empty p shells aren't projected on, so their neighbours' counts and shares take in part of that weight.", "The remaining notes are on the crystal's structure and ground state.", "Without a U, r²SCAN can turn an insulating sulfide or selenide with moments into a metal, as r²SCAN did GaV₄S₈ in our tests, though most such metals had no gap in HSE06 either.", "r²SCAN can give a metal moments that are too large, or that the real one lacks, and can choose the wrong order."], "caution": "The crystal's structure or ground state is in some doubt; see the notes after the results.", "values": {"filled_shells": {"Cr 3d": {"electrons_per_atom": 4.7, "centre_eV": -2.39, "lower_mark_eV": -5.5, "upper_mark_eV": -0.9}, "V 3d": {"electrons_per_atom": 3.6, "centre_eV": -2.47, "lower_mark_eV": -6.1, "upper_mark_eV": -0.4}, "S 3p": {"electrons_per_atom": 4.7, "centre_eV": -3.18, "lower_mark_eV": -5.0, "upper_mark_eV": -1.3}}, "states_at_the_fermi_level_per_eV_per_atom": 0.45, "mean_states_per_eV_per_atom_in_ranges_from_the_fermi_level": {"−1.5 to 0 eV": 0.53, "−0.3 to 0 eV": 0.26, "0 to 0.3 eV": 0.26, "0 to 1.5 eV": 0.41}, "shares_at_the_fermi_level_percent": {"V 3d": 71, "S 3p": 18, "Cr 3d": 8, "the rest": 3}, "states_at_the_fermi_level_per_eV_per_atom_of_its_element": {"Cr 3d": 0.45, "V 3d": 1.4, "S 3p": 0.14}}, "structure": {"cell": {"a": 6.945, "c": 17.455}, "sites": [["Mg", "3a", 0, 0, 0], ["Cr", "3a", 0, 0, 0.3707], ["V", "9b", 0.1861, 0.8139, 0.1995], ["S", "3a", 0, 0, 0.1355], ["S", "3a", 0, 0, 0.6194], ["S", "9b", 0.1621, 0.8379, 0.454], ["S", "9b", 0.1826, 0.8174, 0.9466]], "relaxed_in": "r²SCAN", "starting_structure": "a calculated one from the Materials Project"}, "ground_state": {"method": "r²SCAN", "program": "our DFT code", "energy_above_hull_meV_per_atom": 39, "magnetic_order": "ferromagnetic", "kind_of_order_is_decided_in_this_method": false}, "notes_on_the_results": {"notes": ["Within 1.5 eV of the Fermi level the density of states, per eV and atom and averaged over about 0.1 eV, is highest (0.88) at +1.05 eV. It stays above half of that from +0.88 to +1.28 eV. Unaveraged, it is under 0.002, as in a gap or a very light band, from about −0.42 to −0.17 eV.", "The remaining notes are on the crystal's structure and ground state.", "The magnetic order is undecided, since the lowest states are too close to rank with confidence."]}, "run_times": {"this_property": ["Our DFT code, r²SCAN single point with density of states (13 atoms, 6×6×6 k-mesh, 12×12×12 k-mesh for the density of states, spin-polarised): 93 s on 16 vCPUs (AMD EPYC)."]}}